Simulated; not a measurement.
{"formula": "Mg3ZnGa", "space_group": "P1", "property": "relaxed structure and formation energy", "method": {"name": "r²SCAN", "program": "dft", "known_error": "On alloys and other crystals with few anions or none in our tests, it missed measured formation enthalpies by 0.05 eV per atom and volumes by 1.5% on average. Its competing phases and elements may have used any of our builds. Put on one zero, their energies agreed within 0.13 meV per atom in nine of ten, but about one magnetic run in fifty ended in another state."}, "notes": ["The hull is built from a list of measured and predicted phases of these elements, in the same method. Most of those were relaxed by a learned potential and then loosely by DFT, which in a few left the potential's cell as it was.", "The states at the Fermi level are averaged over about 0.1 eV.", "A label such as Mg1 counts that element's sites, in the structure's order.", "The formation energy is relative to hcp Mg, hcp Zn and α-Ga.", "Our list of phases has no other structure of this formula, so none was compared."], "structure": {"cell": {"a": 4.904, "b": 5.996, "c": 7.069, "alpha": 89.56, "beta": 110.65, "gamma": 96.13}, "sites": [["Mg", "1a", 0, 0, 0], ["Mg", "1a", 0.1293, 0.5237, 0.0571], ["Mg", "1a", 0.3684, 0.8362, 0.4251], ["Mg", "1a", 0.5057, 0.5784, 0.8059], ["Mg", "1a", 0.6311, 0.2276, 0.179], ["Mg", "1a", 0.8571, 0.2798, 0.63], ["Zn", "1a", 0.3986, 0.0868, 0.7756], ["Zn", "1a", 0.7429, 0.7177, 0.2321], ["Ga", "1a", 0.2454, 0.2963, 0.4122], ["Ga", "1a", 0.9611, 0.7679, 0.6399]], "relaxed_in": "r²SCAN", "before_relaxation": {"source": "a calculated one from the Alexandria database", "space_group": "P1", "cell": {"a": 4.932, "b": 6.012, "c": 7.178, "alpha": 91.33, "beta": 109.96, "gamma": 95.53}, "sites": [["Mg", "1a", 0, 0, 0], ["Mg", "1a", 0.1149, 0.5206, 0.0487], ["Mg", "1a", 0.3477, 0.8322, 0.4191], ["Mg", "1a", 0.4957, 0.5752, 0.7985], ["Mg", "1a", 0.6258, 0.2386, 0.1792], ["Mg", "1a", 0.8471, 0.261, 0.6266], ["Zn", "1a", 0.3966, 0.0795, 0.7793], ["Zn", "1a", 0.7193, 0.7333, 0.2158], ["Ga", "1a", 0.2354, 0.2984, 0.4077], ["Ga", "1a", 0.9435, 0.7545, 0.6312]]}}, "values": {"formation_energy_eV_per_atom": -0.048, "energy_above_hull_meV_per_atom": 101, "cohesive_energy_eV_per_atom": 1.94, "band_gap_eV": 0.0, "states_at_fermi_level_per_eV_per_atom": 0.34, "unenhanced_sommerfeld_coefficient_mJ_per_K2_per_mol_of_atoms": 0.8, "density_g_per_cm3": 3.57, "volume_Å3_per_atom": 19.33, "magnetic_order": "none", "dimensions_of_bonding": 3, "is_polar": true, "nearest_neighbours_Å": {"Zn–Ga": 2.62, "Mg–Ga": 2.75, "Mg–Zn": 2.77}, "neighbours": {"Mg1": "3 Zn (1 at 2.85, 1 at 2.92 and 1 at 2.93 Å), 2 Ga at 2.85 and 3.20 Å and 7 Mg at 2.98 to 3.25 Å", "Mg2": "2 Ga at 2.75 and 3.16 Å, 2 Zn at 2.93 and 2.94 Å and 8 Mg at 2.97 to 3.22 Å [distorted anticuboctahedron]", "Mg3": "3 Zn (1 at 2.79, 1 at 2.86 and 1 at 2.89 Å), 4 Ga at 2.84 to 3.23 Å and 5 Mg at 2.99 to 3.34 Å", "Mg4": "3 Ga (1 at 2.87, 1 at 2.99 and 1 at 3.06 Å), 3 Zn (1 at 2.91, 1 at 2.93 and 1 at 3.14 Å) and 7 Mg at 2.97 to 3.30 Å", "Mg5": "3 Zn (1 at 2.77, 1 at 2.93 and 1 at 3.16 Å), 2 Ga at 2.86 and 2.97 Å and 7 Mg at 2.98 to 3.33 Å", "Mg6": "4 Ga at 2.83 to 3.16 Å, 2 Zn at 2.86 and 2.92 Å and 6 Mg at 2.99 to 3.34 Å", "Zn1": "2 Ga at 2.62 and 2.74 Å and 8 Mg at 2.77 to 3.14 Å", "Zn2": "1 Ga at 2.70 Å and 8 Mg at 2.79 to 3.16 Å", "Ga1": "1 Zn at 2.74 Å and 9 Mg at 2.75 to 3.23 Å", "Ga2": "2 Zn at 2.62 and 2.70 Å and 8 Mg at 2.84 to 3.16 Å"}, "shortest_distances_of_other_pairs_Å": {"Zn–Zn": 3.87, "Ga–Ga": 3.88}, "lowest_mixture_of_other_formulas": [{"formula": "Mg5Ga2", "space_group": "Ibam", "share_of_atoms": 0.7, "formation_energy_eV_per_atom": -0.142, "structure_is_from": "the Materials Project"}, {"formula": "MgZn2", "space_group": "P6_3/mmc", "share_of_atoms": 0.3, "formation_energy_eV_per_atom": -0.165, "structure_is_from": "the Materials Project"}], "energy_above_that_mixture_meV_per_atom": 101}, "notes_on_the_results": {"notes": ["DFT reaches this structure both by itself and after a learned potential has taken the relaxation's first steps. No distortion of lower symmetry was looked for, except any that an order of spins or orbitals brings, so the crystal may be unstable against one.", "No moments survive from a start with parallel spins."]}, "run_times": {"relaxation_and_ground_state": ["The learned potential PET-MAD, first guess at the structure, which DFT may not use (10 atoms): 13 s on 4 vCPUs (AMD EPYC).", "r²SCAN single point, 2 runs (10 atoms, spin-polarised): 46 s (48 k-points) and 63 s (60 k-points) on 4 vCPUs (Intel Xeon).", "r²SCAN single point, 3 runs (10 atoms): from 10 s (480 k-points) to 27 s (196 k-points, spin-polarised, light settings) on 16 vCPUs, summing to 47 s.", "r²SCAN relaxation, 3 runs (10 atoms): from 16 s (90 k-points, 4 steps) to 51 s (480 k-points, 5 steps) on 16 vCPUs (Intel Xeon), summing to 1.9 min.", "r²SCAN single point with band energies (10 atoms, 240 k-points, bands at 664 k-points): 42 s on 16 vCPUs (Intel Xeon).", "Together these used 63 vCPU-minutes."]}}